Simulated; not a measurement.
{"formula": "FeNiB2", "space_group": "Amm2", "property": "electric field gradients and quadrupole couplings", "method": {"name": "r²SCAN", "program": "our DFT code", "known_error": "In our tests on 74 crystals, none a known magnet or with a U, 83 quadrupole couplings lay typically 10% from the measured ones, but small ones can be far off, and in four salts with nearly degenerate d orbitals Fe's Mössbauer splittings were mostly 1.6 to 3 times too large."}, "notes": ["The gradients are for atoms at rest. Vzz is the tensor's principal value of largest size. A coupling is the size of eQVzz/h, for the isotope's tabulated quadrupole moment Q (Stone, IAEA, INDC(NDS)-0833, 2021). A site's number counts its element's sites in the structure's order.", "The gradient at Ni is less sure than the known error says. In our repeats of gradients over 0.3 × 10²¹ V/m² that passed our other checks, our DFT code's and VASP's sizes differed by over a quarter at 17 of 48 sites of Ni and 12 of 44 of Ir, against 4% of all others.", "The remaining notes are on the crystal's structure and ground state.", "r²SCAN can give a metal moments that are too large, or that the real one lacks, and can choose the wrong order."], "caution": "Some of these results are doubtful; see the notes after them.", "structure": {"cell": {"a": 2.964, "b": 2.92, "c": 7.361}, "sites": [["Fe", "2a", 0, 0, 0], ["Ni", "2b", 0.5, 0, 0.2866], ["B", "2a", 0, 0, 0.7138], ["B", "2b", 0.5, 0, 0.5736]], "relaxed_in": "r²SCAN", "starting_structure": "a calculated one from the Open Quantum Materials Database"}, "values": {"sites": {"Fe": {"Vzz_1e21_V_per_m2": -5.14, "asymmetry": 0.06}, "Ni": {"Vzz_1e21_V_per_m2": 2.21, "asymmetry": 0.03, "isotope": "61Ni", "quadrupole_coupling_size_MHz": 8.66, "highest_NQR_line_MHz": 4.33}, "B1": {"Vzz_1e21_V_per_m2": -0.43, "asymmetry": 0.79, "Vzz_axis": "along c", "isotope": "11B", "quadrupole_coupling_size_MHz": 0.427, "highest_NQR_line_MHz": 0.234}, "B2": {"Vzz_1e21_V_per_m2": -0.4, "asymmetry": 0.23, "Vzz_axis": "along a", "isotope": "11B", "quadrupole_coupling_size_MHz": 0.388, "highest_NQR_line_MHz": 0.196}}}, "ground_state": {"method": "r²SCAN", "program": "our DFT code", "energy_above_hull_meV_per_atom": 0, "magnetic_order": "antiferromagnetic"}, "notes_on_the_results": {"notes": ["By Löwdin's projections, B1's p orbital along the axis of Vzz holds 0.98 electrons, and the two across it 0.90 each on average; B2's p orbital along the axis of Vzz holds 0.91 electrons, and the two across it 0.95 each on average. These counts move charge from anions to cations, so they compare only between sites with like neighbours, and to about 0.03 electron. In our tests an imbalance of under 0.2 electron followed the gradient poorly.", "At Fe and Ni, a coarser mesh of k-points may change the gradient by up to a quarter, or by 0.04 × 10²¹ V/m² where it is small.", "The gradients are those of the magnetic state, whose order, uneven filling of the orbitals or slight distortion can give a site a gradient or an asymmetry that the structure's symmetry forbids. Where it makes a site's atoms differ, the largest is given. Vzz runs from −0.43 to −0.35 at B1, from −0.40 to −0.28 at B2, from −5.14 to −4.77 at Fe and from +2.13 to +2.21 at Ni. An NQR line leaves out the hyperfine field of that order, which would split it.", "The remaining notes are on the crystal's structure and ground state.", "In its magnetic order, a distortion shifts atoms by up to 0.01 Å, which is averaged out in the structure that is given."]}, "run_times": {"this_property": ["Our DFT code, r²SCAN single point with electric field gradients, 2 runs (16 atoms, spin-polarised): 57 s (720 k-points) and 1.9 min (1,408 k-points) on 16 vCPUs (AMD EPYC).", "Our DFT code, r²SCAN single point (16 atoms, 1,824 k-points, spin-polarised): 2.9 min on 16 vCPUs (AMD EPYC).", "Together these used 91 vCPU-minutes."]}}